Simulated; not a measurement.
{"formula": "W2MoTe2Se2S2", "space_group": "P3m1", "property": "band gap", "method": {"name": "HSE06, without phonons or spin–orbit coupling, but for the values that name the coupling", "program": "dft", "known_error": "In our tests on 27 semiconductors to which it gave under 1 eV, HSE06 missed the measured gap by 0.2 eV on average."}, "notes": ["The change that spin–orbit coupling makes to the gap is from HSE06 made self-consistent with it."], "caution": "Some of these results are doubtful; see the notes after them.", "values": {"band_gap_eV": 0.13, "gap_type": "indirect", "valence_top_at": "L", "conduction_bottom_at": "K", "least_direct_gap_eV": 0.43, "least_direct_gap_at": "H", "band_gap_with_spin_orbit_eV": 0.11, "least_direct_gap_with_spin_orbit_eV": 0.25}, "structure": {"cell": {"a": 3.322, "c": 20.622}, "sites": [["W", "1a", 0, 0, 0], ["W", "1b", "1/3", "2/3", 0.3075], ["Mo", "1a", 0, 0, 0.6442], ["Te", "1b", "1/3", "2/3", 0.5529], ["Te", "1b", "1/3", "2/3", 0.7355], ["Se", "1a", 0, 0, 0.2271], ["Se", "1a", 0, 0, 0.3879], ["S", "1b", "1/3", "2/3", 0.0734], ["S", "1b", "1/3", "2/3", 0.9266]], "relaxed_in": "r²SCAN+rVV10", "starting_structure": "a calculated one from the Alexandria database"}, "ground_state": {"method": "r²SCAN+rVV10", "program": "dft", "energy_above_hull_meV_per_atom": 70, "band_gap_eV": 0.0, "band_gap_with_spin_orbit_eV": 0.0, "magnetic_order": "none"}, "notes_on_the_results": {"notes": ["In so narrow a gap the coupling may have inverted the bands, which this calculation doesn't check.", "The remaining notes are on the crystal's structure and ground state.", "The ground state's bands, in r²SCAN+rVV10, touch or overlap only slightly, and that functional can close a real gap."]}, "run_times": {"this_property": ["HSE06 single point with band energies, 2 runs (9 atoms, 144 k-points, bands at 3 k-points): 60 to 70 s each on 16 vCPUs (AMD EPYC).", "HSE06 single point (9 atoms, 144 k-points): 29 s on 16 vCPUs (AMD EPYC).", "HSE06+SOC single point with band energies, 2 runs (9 atoms, 144 k-points): 5.7 min (bands at 2 k-points) and 6.7 min (bands at 3 k-points) on 32 vCPUs (AMD EPYC).", "Together these used 7.3 vCPU-hours."]}}